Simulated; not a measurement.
{"reaction": "Sn(NEt2)2 → Sn(NEt2) + NEt2", "what": "Loss of NEt2 from bis(diethylamido)tin as a radical, in the gas", "ligands": {"NEt2": "diethylamido"}, "about": "Each species is calculated as one uncharged molecule in vacuum, in its lowest form found, whatever its form in a real solid, liquid or vapour. Molecules are chosen to fill series, and some have never been made.", "series": ["Loss of NEt2 from M(NEt2)2 as a radical, in the gas", "Loss of X from SnX2 as a radical, in the gas"], "method": {"program": "The DFT code, in Gaussian basis sets, with all electrons and scalar relativity (X2C).", "structures": "Shapes, conformers and spins were searched with the learned potential OrbMol-v2. The lowest few of each spin were then relaxed in PBE0-D3(BJ), which also gave the harmonic vibrations. That used x2c-TZVPPall on C and H, and the energies' basis on other atoms.", "energies": "Single points on those structures, each with a search for lower electronic states, in x2c-TZVPPall (quadruple zeta from K on) with added diffuse functions, and with no counterpoise correction. Open shells are unrestricted, and so is a singlet where that lowers it. Each species has the spin that is lowest in ωB97M-V, which is the main method. ωB97M(2) is a double hybrid.", "CCSD(T)": "On restricted Hartree–Fock orbitals, in x2c-TZVPPall, plus MP2's change on going to x2c-QZVPPall with added diffuse functions. Hf to Hg instead have cc-pwCVTZ-PP and cc-pwCVQZ-PP, with core potentials. The valence is correlated, with any shells just under it, and the rest is frozen. It isn't extrapolated to a complete basis.", "thermal_terms": "An ideal gas at 1 bar, of rigid rotors with PBE0-D3(BJ)'s unscaled harmonic vibrations. The entropy of modes under about 100 cm⁻¹ is damped by Grimme's formula. Only one conformer counts, so entropies and free energies of floppy molecules are rough. All the methods share these terms, and the spin–orbit shift.", "charges_and_bond_orders": "Intrinsic charges and spin populations come from the DFT code's own form of intrinsic atomic orbitals, and bond orders are Wiberg–Mayer indices in similar orbitals.", "spin_orbit_coupling": "Its shift is that of self-consistent two-component PBE0, in a triple-zeta basis with spin–orbit core potentials on heavy atoms. A light degenerate radical has its first-order lowering instead, and a free F, Cl or Br atom has its hydride's shift plus that lowering (an atom's from the DFT code's built-in PBE atom)."}, "check_against_measurements": "This reaction counts as unchecked, as the check had too few cases like it. On 36 measured main-group bond enthalpies (nearly all to H, halogens or alkyls, and none of them to Ga or In), ωB97M-V is off by a mean of 10 kJ/mol (3.1%), and passes the marks that were set beforehand.", "check_of_the_search": "Of 139 random reactions that were searched again, with 2.5 times the effort and other random starts, 0 of 263 species and 2 of 32 saddles came out over 4 kJ/mol lower. The largest fall in a barrier was 41 kJ/mol (13%). The reaction enthalpies moved by a mean of 0.1 kJ/mol (0.04%). That leaves out 1 whose repeat hadn't ended.", "products_less_reactants": {"enthalpy_at_298_K_kJ_per_mol": {"ωB97M-V": 240.1, "PBE0-D3(BJ)": 228.9, "r²SCAN-D4": 221.8, "ωB97M(2)": 249.7, "CCSD(T)": 247.5}, "agreement": "The 5 values agree on its sign. They span 28 kJ/mol, or 12% of ωB97M-V's.", "its_parts_kJ_per_mol": {"ωB97M-V electronic energy": 254.1, "spin–orbit shift": -2.7, "PBE0-D3(BJ) zero-point energy": -12.2, "heating to 298 K": 1.0}, "PBE0-D3(BJ)_entropy_at_298_K_J_per_mol_K": 197, "ωB97M-V_Gibbs_energy_at_1_bar_kJ_per_mol": {"298 K": 181, "500 K": 140, "700 K": 99}, "D3(BJ)_dispersion's_part_of_PBE0's_value_kJ_per_mol": 20.8}, "the_broken_bond_in_PBE0-D3(BJ)": {"ligand": "NEt2", "distances_Å": {"Sn–N": 2.047}, "bond_order": 0.98, "relaxed_force_constant_N_per_m": 264, "ligand's_intrinsic_charge_e": -0.33, "ligand's_Bader_charge_e": -0.54, "electronic_energy_to_part_the_unrelaxed_fragments_kJ_per_mol": 262, "their_relaxation_afterwards_kJ_per_mol": {"the rest": -4, "the ligand": -17}}, "ceilings_on_the_rate": {"method": "A rough ceiling, as no path was searched: the equilibrium constant, times the rate at which the two products would rejoin if every collision of hard spheres 5 Å across did so, and at most kT/h. A barrier to rejoining, a change of spin or the need to line up makes the real rate lower, perhaps by powers of ten. It's the forward rate alone, in the high-pressure limit, so a small molecule at a reactor's pressure can be far slower, and a surface far faster. The rates aren't checked against measurements, and an error of 10 kJ/mol changes one 8-fold at 300 °C. The methods share their entropies, whose error can be tenfold too, and isn't in the spread.", "200 °C": {"log10_of_the_rate_per_s": {"ωB97M-V": -6.4, "PBE0-D3(BJ)": -5.1, "r²SCAN-D4": -4.3, "ωB97M(2)": -7.4, "CCSD(T)": -7.2}, "spread_across_methods_in_powers_of_ten": 3.1, "in_ωB97M-V": {"set_by": "the products' parting", "ΔH_kJ_per_mol": 238, "log10_of_the_prefactor_of_exp(−ΔH/RT)_per_s": 20.0}}, "300 °C": {"log10_of_the_rate_per_s": {"ωB97M-V": -1.7, "PBE0-D3(BJ)": -0.7, "r²SCAN-D4": -0.1, "ωB97M(2)": -2.6, "CCSD(T)": -2.4}, "spread_across_methods_in_powers_of_ten": 2.5, "in_ωB97M-V": {"set_by": "the products' parting", "ΔH_kJ_per_mol": 237, "log10_of_the_prefactor_of_exp(−ΔH/RT)_per_s": 19.9}}, "400 °C": {"log10_of_the_rate_per_s": {"ωB97M-V": 1.5, "PBE0-D3(BJ)": 2.4, "r²SCAN-D4": 2.9, "ωB97M(2)": 0.8, "CCSD(T)": 0.9}, "spread_across_methods_in_powers_of_ten": 2.2, "in_ωB97M-V": {"set_by": "the products' parting", "ΔH_kJ_per_mol": 236, "log10_of_the_prefactor_of_exp(−ΔH/RT)_per_s": 19.8}}}, "species": [{"species": "Sn(NEt2)2", "name": "bis(diethylamido)tin", "formula": "C8H20N2Sn", "spin": "singlet", "spins_tried": ["singlet", "triplet"], "starts_relaxed": {"by the learned potential": 58, "by DFT, until clearly higher": 4}, "in_PBE0-D3(BJ)": {"bonds_to_the_centre": [{"ligand": "NEt2", "count": 2, "distances_Å": {"Sn–N": 2.047}, "bond_order": 0.98, "relaxed_force_constant_N_per_m": 264, "ligand's_intrinsic_charge_e": -0.33}], "angles_degrees": {"N–Sn–N": [101]}, "centre's_charge_e": {"intrinsic": 0.65, "Bader": 1.08}, "dipole_moment_D": 0.52, "highest_filled_level_eV": -5.64, "orbital_gap_eV": 4.21, "zero_point_energy_kJ_per_mol": 727.8, "entropy_at_298_K_J_per_mol_K": 529, "strongest_harmonic_infrared_bands_[cm⁻¹,km/mol]": [[1040, 126], [1233, 96], [2995, 106], [3045, 121], [3122, 220]], "atoms_Å": "Sn 0.000 0.000 0.000; C -4.195 -0.379 0.348; C -2.997 -0.823 -0.482; N -1.951 0.169 -0.597; C -2.355 1.448 -1.142; C -2.757 1.399 -2.609; H -3.874 -0.042 1.336; H -4.750 0.433 -0.124; H -4.887 -1.214 0.477; H -2.568 -1.707 -0.010; H -3.355 -1.147 -1.470; H -3.178 1.882 -0.560; H -1.516 2.146 -1.033; H -1.939 1.010 -3.219; H -3.626 0.757 -2.765; H -3.015 2.397 -2.972; C -1.136 -4.101 -0.187; C -0.461 -2.966 -0.944; N 0.255 -2.028 -0.108; C 1.391 -2.576 0.607; C 2.472 -3.188 -0.273; H -1.702 -4.735 -0.873; H -1.821 -3.715 0.570; H -0.406 -4.736 0.320; H 0.214 -3.400 -1.694; H -1.209 -2.412 -1.514; H 1.066 -3.323 1.345; H 1.840 -1.767 1.196; H 2.818 -2.465 -1.016; H 2.116 -4.073 -0.804; H 3.325 -3.493 0.335"}}, {"species": "Sn(NEt2)", "name": "(diethylamido)tin", "formula": "C4H10NSn", "spin": "doublet", "⟨S²⟩_in_ωB97M-V": 0.754, "spins_tried": ["doublet", "quartet"], "starts_relaxed": {"by the learned potential": 66, "by DFT, until clearly higher": 6}, "in_PBE0-D3(BJ)": {"bonds_to_the_centre": [{"ligand": "NEt2", "count": 1, "distances_Å": {"Sn–N": 2.027}, "bond_order": 1.15, "relaxed_force_constant_N_per_m": 293, "ligand's_intrinsic_charge_e": -0.25}], "centre's_charge_e": {"intrinsic": 0.25, "Bader": 0.5}, "centre's_intrinsic_spin_population": 1.03, "dipole_moment_D": 1.14, "highest_filled_level_eV": -4.39, "orbital_gap_eV": 2.35, "zero_point_energy_kJ_per_mol": 363.1, "entropy_at_298_K_J_per_mol_K": 389, "strongest_harmonic_infrared_bands_[cm⁻¹,km/mol]": [[1045, 54], [1215, 46], [3005, 91], [3048, 56], [3127, 107]], "atoms_Å": "Sn 0.000 0.000 0.000; C -1.451 -2.075 3.219; C -1.918 -1.280 2.009; N -1.095 -0.125 1.702; C -1.107 0.933 2.695; C -2.453 1.625 2.852; H -0.419 -2.405 3.084; H -1.501 -1.489 4.139; H -2.079 -2.957 3.357; H -1.914 -1.933 1.132; H -2.963 -0.977 2.158; H -0.784 0.547 3.670; H -0.359 1.674 2.400; H -2.785 2.036 1.896; H -3.224 0.944 3.215; H -2.374 2.444 3.570"}}, {"species": "NEt2", "name": "diethylaminyl radical", "formula": "C4H10N", "smiles": "CC[N]CC", "spin": "doublet", "⟨S²⟩_in_ωB97M-V": 0.754}], "run_times": ["search over shapes, conformers and spins, with the learned potential OrbMol-v2, 3 runs (15 to 31 atoms): 29 to 458 s each on 4 vCPUs (AMD EPYC).", "PBE0-D3(BJ) relaxations and vibrations, in the DFT code (31 atoms): 420 s on 16 vCPUs (AMD EPYC).", "single points in four functionals, with PBE0's charges and bond orders, in the DFT code (31 atoms): 171 s on 16 vCPUs (AMD EPYC).", "PBE0-D3(BJ) relaxations and vibrations, in the DFT code (16 atoms): 582 s on 8 vCPUs (AMD EPYC).", "single points in four functionals, with PBE0's charges and bond orders, in the DFT code (16 atoms): 165 s on 8 vCPUs (AMD EPYC).", "PBE0-D3(BJ) relaxations and vibrations, in the DFT code (15 atoms): 48 s on 4 vCPUs (AMD EPYC).", "single points in four functionals, with PBE0's charges and bond orders, in the DFT code (15 atoms): 64 s on 4 vCPUs (AMD EPYC).", "PBE0 single points without and with spin–orbit coupling, in the DFT code (31 atoms): 34 s on 8 vCPUs (AMD EPYC).", "CCSD(T) in a triple-zeta basis, and MP2 in a quadruple-zeta one, in the DFT code (31 atoms): 64 s on one H100.", "PBE0 single points without and with spin–orbit coupling, in the DFT code, 2 runs (15 to 16 atoms): 57 to 115 s each on 4 vCPUs (AMD EPYC).", "CCSD(T) in a triple-zeta basis, and MP2 in a quadruple-zeta one, in the DFT code, 2 runs (15 to 16 atoms): 129 to 1,198 s each on 16 vCPUs (AMD EPYC, Intel Xeon).", "PBE0-D3(BJ) single points of the two unrelaxed fragments, in the DFT code (16 atoms): 14 s on 8 vCPUs (AMD EPYC)."]}